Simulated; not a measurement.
{"formula": "VPt3", "space_group": "I4/mmm", "property": "surface energy and work function", "of": {"face": "(1 0 1)", "terminations": ["half a plane of Pt, with Pt at 0.87 Å and Pt at 1.74 Å beneath it as cut", "half a plane of Pt, with V at 0.87 Å beneath it as cut"]}, "method": {"name": "r²SCAN on a slab", "program": "dft", "known_error": "In our r²SCAN tests on four faces of Fe and Ni, work functions were 0.25 to 1.0 eV too low, and Fe's mean surface energy matched measurement; other magnets' are untested."}, "notes": ["The slab was started in the crystal's magnetic order, and no other was tried at the face.", "The surface stress is rough: in our test on one face of a metal, it went from 0.8 to 1.9 N/m with the mesh and the thickness.", "The moments are sizes, for each element's outermost atoms, however deep those lie. Each is within a sphere whose radius is about 0.4 of its atom's shortest bond, so a change in that bond at the face changes the value by that alone.", "The cut leaves half of one plane on each side, and a face that ends in a whole plane can have very different values.", "The cut breaks 29.4 Pt–Pt (2.73 to 2.76 Å) and 29.4 V–Pt (2.73 to 2.76 Å) bonds per nm², for the two new faces together.", "The slab's two sides differ, so its energy and stress are their means, and any pair of numbers is in the order of the terminations.", "The slab is bare and stoichiometric. A learned potential (PET-OMat) chose its cut and starting positions, from which r²SCAN relaxed it, with its middle held. A reconstruction may have been missed, and no other thickness was tried.", "The values leave out spin–orbit coupling.", "The remaining notes are on the crystal's structure and ground state.", "r²SCAN can give a metal moments that are too large, or that the real one lacks, and can choose the wrong order."], "structure": {"cell": {"a": 3.861, "c": 7.91}, "sites": [["V", "2a", 0, 0, 0], ["Pt", "2b", 0, 0, 0.5], ["Pt", "4d", 0, 0.5, 0.25]], "relaxed_in": "r²SCAN", "starting_structure": "a measured one from the Crystallography Open Database", "slab": {"atoms": 24, "thickness_A": 10.4, "surface_cell": {"a": 4.81, "b": 7.27, "gamma": 103.5}}}, "values": {"mean_surface_energy_J_per_m2": 2.48, "work_function_eV": [5.25, 4.52], "mean_tensile_surface_stress_averaged_over_directions_N_per_m": 2.2, "outer_atoms_move_out_from_slab_middle_A": [{"Pt": -0.28}, {"Pt": -0.12}], "moment_within_spheres_of_topmost_atoms_μB": [{"V": 1.04}, {"V": 1.79}], "their_moment_within_spheres_in_the_crystal_μB": [{"V": 1.37}, {"V": 1.37}]}, "ground_state": {"method": "r²SCAN", "program": "dft", "energy_above_hull_meV_per_atom": 0, "magnetic_order": "antiferromagnetic"}, "notes_on_the_results": {"notes": ["Another cut of this face gives 2.6 J/m², as the mean of its two sides.", "Another cut of this face gives 2.36 J/m²."]}, "run_times": {"this_property": ["The learned potential PET-OMat, first guess at the structure, which DFT may not use (8 atoms): 8 s on 4 vCPUs (AMD EPYC).", "The learned potential PET-OMat, screening and relaxations of candidate slabs, 3 runs (at most 96 atoms): from 32 s (1 face) to 2.4 min (13 faces) on 16 vCPUs (AMD EPYC), summing to 3.5 min.", "r²SCAN relaxation in a fixed cell, 5 runs (24 atoms, spin-polarised, cell with vacuum): from 1.9 min (56 k-points, 4 steps) to 4.3 min (40 k-points, 5 steps) on 16 vCPUs, summing to 16 min.", "r²SCAN single point, 8 runs (spin-polarised): from 40 s (8 atoms, 1,700 k-points) to 3.9 min (24 atoms, 96 k-points, cell with vacuum) on 16 vCPUs (AMD EPYC), summing to 17 min.", "Together these used 9.7 vCPU-hours.", "These runs were for 5 cuts of its faces together."]}}